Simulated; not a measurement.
{"material": "amorphous Al₂Be₂O₅ on monolayer MoS₂", "family": "amorphous insulators on monolayer channels", "design": {"channel": "MoS2", "host": "Al", "guest": "Be", "share": 0.5, "nitrogen": 0}, "what": "one periodic stack of amorphous Al₂Be₂O₅ and monolayer MoS₂, with two interfaces", "formula": "Al32Be32Mo12H8O84S24", "method": "A stack is periodic, with one perfect trigonal prismatic sheet of 12 formula units between the two faces of a film of the insulator. The film was melted and quenched alone by the learned potential PET-MAD, with every mass set to 25 u, and four hydrogens on each face, which extra anions balance (two H₂O in an oxide). Restraints kept it within 21 Å, the anions apart, and each hydrogen on an anion near its face. That potential, with D3's dispersion, laid the sheet on the film and set the stack's height. Then r²SCAN+rVV10 relaxed its atoms for up to about eight steps at Γ, and r²SCAN at one other k-point lined up the sheet and the film's middle by the potentials at their atoms. The insulator's edges are medians over 6 cells of the glass alone, which PET-MAD quenched and r²SCAN relaxed. They are from PBE0 with 1/ε∞ of exact exchange, in one snapshot of PET-MAD's zero-point and 300 K vibrations. The sheet is cut from the 2H crystal, as r²SCAN+rVV10 relaxes that. Its edges are the free sheet's in HSE06, each moved as spin–orbit coupling moves r²SCAN's. The code is our DFT code, but for the crystal, the spin–orbit shifts and the glass's ε∞, which are VASP's.", "check_against_measurements": {"summary": "This method failed its check, against 20 barriers for holes by photoemission on MoS₂ and WS₂ of one or more layers. A change of insulator was 1.31 eV off (root mean square), where 0.5 was allowed and predicting no change gives 1.28. The values were 1.0 eV off, and the worst, one each of TiO₂ and ZnO, 2.5 eV. Three changes of channel on silica were 0.95 eV off, against 0.57. Six conduction edges by internal photoemission were from 0.4 eV too low to 1.4 eV too high. These figures are from before hydrogen was tethered to the anions in the melt. The channel's gap, which the barrier for electrons subtracts, is unchecked, as are the density, the permittivity and the bonds.", "properties": {}}, "caveats": ["The barriers rest on the dipoles of the film's faces, which the potential and the assumed amount of hydrogen set, and the standard errors leave that out. The potential feels no long-range field, and nothing keeps a film unpolarised. So a stack's barriers are for the film's middle, between faces whose own can differ by 2 eV. An insulator that is grown on a sheet may meet it quite differently, and its screening of the sheet's gap isn't included.", "A stack has a gap if r²SCAN gives it over 0.3 eV at its one k-point. The others are averaged in, and the mean is unsound if they are the majority.", "By our own rule, a cell is partly crystallised if its cations' strongest Bragg peak is over half a perfect crystal's. Glassy ones have 0.15 to 0.4 of it, and some lie between.", "The hybrid's gaps of these glasses can miss those of real films by about 2 eV either way. Silica's is 9.9 eV against a measured 8.9 (Afanas'ev and Stesmans, 2000).", "The quick quench leaves defects in some films, such as molecules of water, or silicon with under four anions."], "against_photoemission": "This very pair wasn't compared. In the check's Al₂O₃ on monolayer MoS₂, the insulator's conduction edge over the channel's valence edge is 0.31 eV above one group's measured value, and the barrier for holes is 0.61 eV below one group's measured value. In the check's Al₂O₃ on multilayer MoS₂, the barrier for holes is within 0.1 eV of the median of 2 series of measurements (whose values span 0.0 eV). In the check's Al₀.₅₇Hf₀.₄₃O₁.₇₂ on multilayer MoS₂, the barrier for holes is 0.18 eV below one group's measured value. In the check's Al₀.₇₁Hf₀.₂₉O₁.₆₅ on multilayer MoS₂, the barrier for holes is 0.25 eV below one group's measured value. This design may miss by another amount.", "this_stack": {"electron_barrier_ev": 2.87, "hole_barrier_ev": 2.717, "r2scan_gap_at_one_k_point_ev": 1.96}, "mean_of_all_stacks": {"electron_barrier_ev": 2.913, "hole_barrier_ev": 2.667, "percent_with_a_gap": 100.0}, "partly_crystallised": false, "strongest_bragg_peak_of_the_cations": 0.163, "closest_pair_across_without_hydrogen": {"atoms": "S–O", "angstrom": 2.86}, "hydrogens_on_no_anion": 0, "oxygens_with_two_or_more_hydrogens": 1, "quench_ps": 15.0, "structure_from_learned_potential": {"lattice_angstrom": [[11.0, 0.0, 0.0], [-5.5, 9.526, 0.0], [0.0, 0.0, 26.609]], "sites_fractional": [["Mo", 0.1814, 0.6816, 0.0559], ["S", 0.8487, 0.3472, 0.9967], ["S", 0.8485, 0.3487, 0.1122], ["Mo", 0.3468, 0.013, 0.0551], ["S", 0.0158, 0.6816, 0.9968], ["S", 0.0139, 0.6809, 0.1139], ["Mo", 0.1822, 0.1803, 0.0552], ["S", 0.8475, 0.846, 0.997], ["S", 0.8485, 0.8481, 0.114], ["Mo", 0.3499, 0.514, 0.0561], ["S", 0.0157, 0.1802, 0.9966], ["S", 0.0153, 0.1804, 0.1134], ["Mo", 0.5137, 0.8465, 0.0552], ["S", 0.1837, 0.515, 0.9991], ["S", 0.1814, 0.5138, 0.1141], ["Mo", 0.5145, 0.3475, 0.0551], ["S", 0.1808, 0.0136, 0.9968], ["S", 0.1814, 0.014, 0.1139], ["Mo", 0.6814, 0.6808, 0.0556], ["S", 0.3484, 0.3479, 0.997], ["S", 0.3481, 0.3463, 0.114], ["Mo", 0.8479, 0.0131, 0.0551], ["S", 0.5147, 0.6802, 0.9972], ["S", 0.5155, 0.6819, 0.1142], ["Mo", 0.6804, 0.1794, 0.0545], ["S", 0.3471, 0.8463, 0.997], ["S", 0.348, 0.8481, 0.1139], ["Mo", 0.8483, 0.5155, 0.0547], ["S", 0.5134, 0.1804, 0.9966], ["S", 0.5146, 0.1804, 0.1131], ["Mo", 0.0146, 0.8473, 0.0554], ["S", 0.6809, 0.5147, 0.9968], ["S", 0.6815, 0.5139, 0.1136], ["Mo", 0.0157, 0.3466, 0.0552], ["S", 0.6804, 0.0122, 0.9964], ["S", 0.6809, 0.014, 0.1133], ["O", 0.0628, 0.2691, 0.7338], ["Al", 0.7185, 0.7927, 0.532], ["Al", 0.2557, 0.902, 0.4467], ["Be", 0.3865, 0.4484, 0.6082], ["Al", 0.186, 0.0146, 0.2909], ["Al", 0.7064, 0.2752, 0.5493], ["O", 0.8763, 0.475, 0.8819], ["Al", 0.9456, 0.6869, 0.2961], ["O", 0.6696, 0.8374, 0.8049], ["Be", 0.4452, 0.1037, 0.6942], ["O", 0.3602, 0.0327, 0.2959], ["O", 0.8995, 0.0182, 0.309], ["Be", 0.7885, 0.5889, 0.5108], ["Be", 0.7346, 0.3012, 0.6599], ["Be", 0.8842, 0.8739, 0.7037], ["Be", 0.5197, 0.017, 0.4155], ["O", 0.8511, 0.3211, 0.7021], ["Be", 0.7775, 0.184, 0.4587], ["O", 0.9402, 0.0998, 0.8026], ["O", 0.3364, 0.9507, 0.6761], ["O", 0.2537, 0.2807, 0.4274], ["Be", 0.2827, 0.5508, 0.5431], ["O", 0.6906, 0.1425, 0.5063], ["O", 0.8816, 0.8745, 0.8757], ["Al", 0.9263, 0.9673, 0.2499], ["Be", 0.4505, 0.7475, 0.4794], ["Al", 0.8515, 0.9171, 0.8172], ["O", 0.1193, 0.957, 0.446], ["O", 0.1696, 0.8226, 0.5089], ["O", 0.7504, 0.8193, 0.5976], ["O", 0.4814, 0.9831, 0.5551], ["Al", 0.7676, 0.5165, 0.84], ["O", 0.6818, 0.6141, 0.8247], ["O", 0.9226, 0.536, 0.2651], ["Be", 0.5905, 0.0342, 0.6019], ["O", 0.5751, 0.4668, 0.7089], ["O", 0.5801, 0.2504, 0.6807], ["Be", 0.0013, 0.3211, 0.5208], ["O", 0.2061, 0.1392, 0.781], ["O", 0.455, 0.8579, 0.7514], ["Be", 0.5691, 0.9783, 0.5072], ["Al", 0.4165, 0.1692, 0.3415], ["Al", 0.9504, 0.6231, 0.4064], ["O", 0.4386, 0.5926, 0.465], ["O", 0.5801, 0.2895, 0.3628], ["O", 0.0332, 0.6574, 0.6331], ["Al", 0.3248, 0.6707, 0.7544], ["O", 0.3893, 0.5861, 0.5869], ["Be", 0.3194, 0.8698, 0.7292], ["Be", 0.5093, 0.5325, 0.5001], ["O", 0.4496, 0.5771, 0.8515], ["O", 0.5177, 0.4326, 0.6131], ["O", 0.9693, 0.6502, 0.8223], ["Be", 0.6855, 0.8622, 0.6417], ["O", 0.9354, 0.1731, 0.5502], ["Be", 0.6107, 0.4277, 0.6558], ["O", 0.8937, 0.7641, 0.669], ["O", 0.8726, 0.7735, 0.2546], ["Al", 0.7336, 0.2903, 0.3718], ["Al", 0.9048, 0.5376, 0.5864], ["O", 0.594, 0.4116, 0.8748], ["O", 0.0292, 0.0023, 0.5955], ["O", 0.5274, 0.2331, 0.5565], ["O", 0.1203, 0.834, 0.3084], ["O", 0.8209, 0.2624, 0.3214], ["Al", 0.5934, 0.8206, 0.7448], ["O", 0.1444, 0.7284, 0.4127], ["Be", 0.2272, 0.6567, 0.3893], ["O", 0.9345, 0.8746, 0.7649], ["Be", 0.4977, 0.5112, 0.7445], ["Al", 0.9946, 0.0598, 0.5377], ["O", 0.028, 0.0374, 0.6893], ["O", 0.9159, 0.7102, 0.5579], ["O", 0.2382, 0.1468, 0.3435], ["Be", 0.2748, 0.0497, 0.7684], ["O", 0.9408, 0.6096, 0.7288], ["O", 0.5714, 0.8945, 0.624], ["O", 0.7799, 0.4717, 0.6416], ["O", 0.4642, 0.3178, 0.2855], ["Be", 0.2816, 0.5216, 0.8459], ["O", 0.4117, 0.3857, 0.5238], ["O", 0.9428, 0.3935, 0.5664], ["O", 0.2317, 0.6978, 0.7074], ["O", 0.4718, 0.8997, 0.4567], ["O", 0.1857, 0.4069, 0.5163], ["Be", 0.4409, 0.0926, 0.5305], ["Al", 0.2892, 0.8707, 0.3335], ["O", 0.94, 0.2788, 0.4633], ["Be", 0.523, 0.4818, 0.8403], ["O", 0.9711, 0.2234, 0.6427], ["O", 0.7755, 0.2404, 0.216], ["Al", 0.0155, 0.3693, 0.4072], ["Be", 0.2408, 0.7649, 0.5403], ["O", 0.7673, 0.4538, 0.5372], ["Be", 0.908, 0.6254, 0.6727], ["O", 0.5834, 0.8329, 0.5227], ["Al", 0.037, 0.2902, 0.7982], ["Al", 0.007, 0.8191, 0.4932], ["O", 0.7149, 0.3954, 0.7838], ["O", 0.4266, 0.1379, 0.7503], ["O", 0.8472, 0.024, 0.2066], ["Al", 0.9118, 0.8198, 0.6072], ["O", 0.8939, 0.6563, 0.4642], ["O", 0.4471, 0.3875, 0.7881], ["Al", 0.017, 0.7615, 0.7692], ["O", 0.3183, 0.6921, 0.517], ["Al", 0.9375, 0.1871, 0.3136], ["O", 0.1657, 0.1581, 0.5174], ["Be", 0.2868, 0.2936, 0.7998], ["Al", 0.446, 0.7769, 0.578], ["O", 0.0551, 0.2638, 0.3654], ["O", 0.7274, 0.8694, 0.6985], ["Al", 0.8831, 0.3661, 0.2639], ["Be", 0.502, 0.3556, 0.5632], ["O", 0.4626, 0.6307, 0.7413], ["O", 0.2048, 0.3566, 0.8247], ["O", 0.8972, 0.4348, 0.3984], ["O", 0.2809, 0.7613, 0.5956], ["Be", 0.8721, 0.166, 0.2174], ["Be", 0.2483, 0.3045, 0.5438], ["Al", 0.084, 0.1537, 0.6358], ["O", 0.965, 0.3994, 0.7997], ["Be", 0.1752, 0.2238, 0.3746], ["Be", 0.9613, 0.2747, 0.6941], ["Be", 0.8981, 0.243, 0.596], ["O", 0.314, 0.7321, 0.3448], ["Be", 0.5975, 0.6913, 0.8333], ["O", 0.1999, 0.887, 0.7633], ["Al", 0.0489, 0.0972, 0.7504], ["O", 0.6807, 0.1386, 0.4111], ["Al", 0.8723, 0.4354, 0.7518], ["O", 0.6637, 0.6227, 0.5121], ["O", 0.9866, 0.2815, 0.2549], ["O", 0.1877, 0.5087, 0.4155], ["O", 0.367, 0.0812, 0.48], ["O", 0.3762, 0.9957, 0.3885], ["Al", 0.2741, 0.4432, 0.4535], ["Al", 0.0511, 0.5488, 0.8428], ["Al", 0.554, 0.3222, 0.7477], ["O", 0.2276, 0.6082, 0.8083], ["O", 0.8748, 0.6472, 0.3548], ["O", 0.1068, 0.0398, 0.2415], ["O", 0.2382, 0.2988, 0.6058], ["Al", 0.2418, 0.1337, 0.4644], ["O", 0.7206, 0.1932, 0.6089], ["O", 0.1547, 0.5144, 0.8869], ["O", 0.8918, 0.9003, 0.5062], ["Al", 0.2109, 0.7685, 0.6519], ["H", 0.6823, 0.206, 0.2035], ["H", 0.3949, 0.3363, 0.2709], ["H", 0.5386, 0.4031, 0.3001], ["H", 0.8416, 0.7246, 0.223], ["H", 0.8411, 0.4021, 0.9068], ["H", 0.5559, 0.3228, 0.8914], ["H", 0.1327, 0.4794, 0.9208], ["H", 0.9483, 0.9417, 0.8986]]}, "structure_after_r2scan": {"lattice_angstrom": [[11.0, 0.0, 0.0], [-5.5, 9.526, 0.0], [0.0, 0.0, 26.609]], "sites_fractional": [["Mo", 0.2681, 0.7563, 0.0527], ["S", 0.9351, 0.4234, 0.9945], ["S", 0.9343, 0.4223, 0.1109], ["Mo", 0.4343, 0.0894, 0.052], ["S", 0.1015, 0.7559, 0.9938], ["S", 0.1014, 0.7562, 0.1116], ["Mo", 0.268, 0.2558, 0.0525], ["S", 0.9356, 0.9234, 0.9941], ["S", 0.9351, 0.9239, 0.1111], ["Mo", 0.4359, 0.59, 0.0527], ["S", 0.1019, 0.2565, 0.9936], ["S", 0.1003, 0.2551, 0.1113], ["Mo", 0.601, 0.9226, 0.0517], ["S", 0.2702, 0.5907, 0.9944], ["S", 0.2685, 0.5895, 0.1114], ["Mo", 0.6009, 0.423, 0.0523], ["S", 0.2674, 0.0891, 0.9936], ["S", 0.2681, 0.0888, 0.1112], ["Mo", 0.7684, 0.7564, 0.0523], ["S", 0.4342, 0.4229, 0.9938], ["S", 0.4345, 0.4226, 0.1113], ["Mo", 0.9343, 0.0897, 0.0521], ["S", 0.6017, 0.7556, 0.9934], ["S", 0.6027, 0.758, 0.1111], ["Mo", 0.7674, 0.2554, 0.0517], ["S", 0.4336, 0.9225, 0.9935], ["S", 0.4355, 0.9235, 0.1109], ["Mo", 0.9351, 0.5904, 0.0526], ["S", 0.601, 0.2567, 0.9933], ["S", 0.6012, 0.2556, 0.1105], ["Mo", 0.1015, 0.9225, 0.0525], ["S", 0.768, 0.5894, 0.9938], ["S", 0.7679, 0.5897, 0.1112], ["Mo", 0.102, 0.4229, 0.0527], ["S", 0.7679, 0.0891, 0.9927], ["S", 0.7669, 0.0892, 0.1096], ["O", 0.0413, 0.2466, 0.7348], ["Al", 0.6996, 0.7784, 0.533], ["Al", 0.2401, 0.8865, 0.4477], ["Be", 0.3653, 0.433, 0.6094], ["Al", 0.1699, 0.0039, 0.2913], ["Al", 0.689, 0.2602, 0.5509], ["O", 0.8469, 0.4434, 0.8828], ["Al", 0.9327, 0.6794, 0.2976], ["O", 0.6458, 0.8119, 0.8068], ["Be", 0.4243, 0.0733, 0.6992], ["O", 0.3464, 0.0276, 0.296], ["O", 0.8848, 0.0065, 0.3067], ["Be", 0.769, 0.5738, 0.5118], ["Be", 0.7112, 0.2781, 0.6621], ["Be", 0.8611, 0.8521, 0.7048], ["Be", 0.4986, 0.0018, 0.4164], ["O", 0.8352, 0.3057, 0.7024], ["Be", 0.7558, 0.1695, 0.4589], ["O", 0.9151, 0.0764, 0.8036], ["O", 0.3107, 0.9239, 0.6802], ["O", 0.234, 0.266, 0.4278], ["Be", 0.2598, 0.534, 0.5446], ["O", 0.6695, 0.127, 0.5066], ["O", 0.8585, 0.8485, 0.8767], ["Al", 0.9147, 0.9577, 0.2477], ["Be", 0.4295, 0.7307, 0.481], ["Al", 0.8281, 0.8942, 0.8189], ["O", 0.1015, 0.9415, 0.4461], ["O", 0.1512, 0.8087, 0.5104], ["O", 0.7328, 0.8054, 0.5986], ["O", 0.461, 0.9672, 0.5566], ["Al", 0.7416, 0.4882, 0.8412], ["O", 0.6581, 0.5882, 0.8274], ["O", 0.9139, 0.5292, 0.267], ["Be", 0.5693, 0.017, 0.6035], ["O", 0.5553, 0.4443, 0.7096], ["O", 0.5615, 0.2152, 0.6867], ["Be", 0.979, 0.3028, 0.5211], ["O", 0.1812, 0.1156, 0.7826], ["O", 0.4303, 0.8326, 0.7544], ["Be", 0.5482, 0.9628, 0.5086], ["Al", 0.4045, 0.1783, 0.3342], ["Al", 0.9311, 0.6078, 0.4072], ["O", 0.4182, 0.5776, 0.4659], ["O", 0.5646, 0.2803, 0.3601], ["O", 0.0107, 0.6328, 0.6354], ["Al", 0.3017, 0.6449, 0.7571], ["O", 0.3652, 0.5691, 0.5887], ["Be", 0.2928, 0.8429, 0.7331], ["Be", 0.4905, 0.5176, 0.5002], ["O", 0.426, 0.5512, 0.8534], ["O", 0.5014, 0.4245, 0.613], ["O", 0.9461, 0.6255, 0.8254], ["Be", 0.6658, 0.8455, 0.6431], ["O", 0.9159, 0.1557, 0.5505], ["Be", 0.6003, 0.4335, 0.6549], ["O", 0.8699, 0.7426, 0.6695], ["O", 0.862, 0.764, 0.254], ["Al", 0.7147, 0.2757, 0.3705], ["Al", 0.8826, 0.5206, 0.5875], ["O", 0.5647, 0.3778, 0.8744], ["O", 0.0121, 0.9859, 0.5961], ["O", 0.5087, 0.218, 0.5589], ["O", 0.1066, 0.8262, 0.3103], ["O", 0.8026, 0.248, 0.3196], ["Al", 0.5701, 0.7974, 0.7466], ["O", 0.1238, 0.7095, 0.4151], ["Be", 0.2076, 0.6429, 0.3895], ["O", 0.9116, 0.853, 0.7663], ["Be", 0.4756, 0.4869, 0.7454], ["Al", 0.9767, 0.0435, 0.5383], ["O", 0.0047, 0.0153, 0.6903], ["O", 0.8967, 0.6917, 0.5599], ["O", 0.2239, 0.1426, 0.3414], ["Be", 0.2497, 0.0252, 0.7714], ["O", 0.917, 0.5898, 0.7311], ["O", 0.5511, 0.8772, 0.6254], ["O", 0.7548, 0.4521, 0.6429], ["O", 0.4438, 0.32, 0.2811], ["Be", 0.2584, 0.4958, 0.8483], ["O", 0.3935, 0.3709, 0.5244], ["O", 0.9163, 0.373, 0.5667], ["O", 0.2071, 0.6718, 0.7104], ["O", 0.4496, 0.8839, 0.4583], ["O", 0.1651, 0.391, 0.517], ["Be", 0.4219, 0.0789, 0.5321], ["Al", 0.2777, 0.8646, 0.3345], ["O", 0.9188, 0.2642, 0.4636], ["Be", 0.4991, 0.4558, 0.8409], ["O", 0.9507, 0.2033, 0.6433], ["O", 0.7768, 0.2437, 0.2119], ["Al", 0.9957, 0.3545, 0.4075], ["Be", 0.2205, 0.7503, 0.5425], ["O", 0.7442, 0.4377, 0.5381], ["Be", 0.8876, 0.6063, 0.6746], ["O", 0.5629, 0.817, 0.5239], ["Al", 0.0136, 0.2668, 0.7992], ["Al", 0.9897, 0.804, 0.4933], ["O", 0.6929, 0.3721, 0.7843], ["O", 0.4016, 0.1125, 0.7542], ["O", 0.8418, 0.0199, 0.2037], ["Al", 0.8934, 0.8035, 0.6081], ["O", 0.8747, 0.6401, 0.4652], ["O", 0.4233, 0.364, 0.7879], ["Al", 0.9931, 0.7386, 0.7728], ["O", 0.2974, 0.6762, 0.5188], ["Al", 0.9205, 0.174, 0.3131], ["O", 0.1466, 0.1428, 0.5174], ["Be", 0.2633, 0.2708, 0.8007], ["Al", 0.4246, 0.7599, 0.5798], ["O", 0.0341, 0.248, 0.366], ["O", 0.7049, 0.8484, 0.7001], ["Al", 0.8748, 0.3593, 0.2637], ["Be", 0.4863, 0.3434, 0.5637], ["O", 0.4401, 0.6067, 0.7426], ["O", 0.1806, 0.3323, 0.8263], ["O", 0.8777, 0.4196, 0.3976], ["O", 0.2604, 0.7458, 0.5979], ["Be", 0.8688, 0.163, 0.215], ["Be", 0.2298, 0.2881, 0.5445], ["Al", 0.0649, 0.1351, 0.6372], ["O", 0.9425, 0.3768, 0.801], ["Be", 0.1575, 0.2126, 0.3746], ["Be", 0.9425, 0.2558, 0.6948], ["Be", 0.8768, 0.223, 0.5968], ["O", 0.2939, 0.7196, 0.3449], ["Be", 0.5744, 0.6663, 0.8359], ["O", 0.1757, 0.8626, 0.7672], ["Al", 0.0242, 0.0725, 0.7517], ["O", 0.6598, 0.125, 0.4108], ["Al", 0.8519, 0.4151, 0.7531], ["O", 0.6447, 0.6088, 0.5128], ["O", 0.9771, 0.273, 0.2555], ["O", 0.1687, 0.4932, 0.4153], ["O", 0.3487, 0.0681, 0.4815], ["O", 0.3549, 0.9748, 0.3906], ["Al", 0.2538, 0.4281, 0.4542], ["Al", 0.0269, 0.5229, 0.8452], ["Al", 0.533, 0.2954, 0.7472], ["O", 0.2048, 0.5833, 0.8115], ["O", 0.8599, 0.6391, 0.356], ["O", 0.095, 0.0276, 0.2403], ["O", 0.2194, 0.2813, 0.6067], ["Al", 0.223, 0.1178, 0.4646], ["O", 0.7003, 0.1743, 0.61], ["O", 0.1276, 0.4883, 0.8906], ["O", 0.874, 0.8834, 0.5074], ["Al", 0.1882, 0.7441, 0.6547], ["H", 0.6891, 0.2167, 0.1955], ["H", 0.3695, 0.3267, 0.264], ["H", 0.5188, 0.4141, 0.2891], ["H", 0.8417, 0.7168, 0.2219], ["H", 0.8046, 0.3621, 0.9039], ["H", 0.5235, 0.2789, 0.8804], ["H", 0.0973, 0.4465, 0.9232], ["H", 0.9179, 0.9136, 0.9018]]}, "definitions": "The barrier for holes is the channel's valence edge less the insulator's, and that for electrons is the insulator's conduction edge less the channel's. By our own rule, the glass's valence edge passes over one filled level for every 20 anions, which in oxides usually puts it 0.2 to 0.7 eV under the highest, and with nitrogen can put it further. Its conduction edge passes over up to as many empty levels that are spread over fewer than ten atoms.", "run_times": ["r²SCAN and HSE06 on the channel in our DFT code, 2 runs (3 to 12 atoms): 8 to 30 s each on 16 vCPUs (AMD EPYC, Intel Xeon).", "melt, quench and vibrations of the glass with PET-MAD, 6 runs (135 atoms): 2,128 to 3,064 s each on 4 vCPUs (AMD EPYC).", "r²SCAN relaxation of the glass in our DFT code, 6 runs (135 atoms): 170 to 282 s each on 16 vCPUs (AMD EPYC, Intel Xeon).", "levels of the glass in our DFT code, once with HSE06 and twice with dielectric-dependent PBE0, 6 runs (135 atoms): 142 to 281 s each on 16 vCPUs (AMD EPYC, Intel Xeon).", "melt and quench of the film with PET-MAD, 16 runs (156 atoms): 2,187 to 2,995 s each on 4 vCPUs (AMD EPYC).", "relaxation of the sheet on the film with PET-MAD and D3, 16 runs (192 atoms): 535 to 878 s each on 4 vCPUs (AMD EPYC).", "r²SCAN+rVV10 relaxation of the stack in our DFT code, 16 runs (192 atoms): 55 to 105 s each on 16 vCPUs (AMD EPYC, Intel Xeon)."]}